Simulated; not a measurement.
{"formula": "Na2AgMnCl5", "space_group": "Cmc2_1", "property": "magnetic ground state among collinear orders", "method": {"name": "r²SCAN+U (U = 1.7 eV on Mn)", "program": "dft", "known_error": "On oxides and halides with a U in our tests, it told rightly whether a magnet has a net moment or is an antiferromagnet in 158 of 184, missed measured ordered moments by 0.3 μB on average, and gave an order to 10 of 11 that really have none. Its competing phases and elements may have used any of our builds. Put on one zero, their energies agreed within 0.13 meV per atom in nine of ten, but about one magnetic run in fifty ended in another state."}, "notes": ["The moments are spins alone, and a site's is that within a sphere whose radius is about 0.4 of its atom's shortest bond.", "In our tests on five chlorides and bromides, the gap in r²SCAN with a U was up to 1.5 eV too narrow."], "caution": "Some of these results are doubtful; see the notes after them.", "values": {"magnetic_order": "antiferromagnetic", "kind_of_order_is_decided_in_this_method": true, "net_moment_μB_per_formula_unit": 0.0, "site_moments_μB": {"Mn": [4.43, -4.43]}, "list_of_orders": [{"order": "the ground state's order (spins opposed in all of the Mn–Mn pairs at 3.83 Å, half at 7.16 Å and half at 8.28 Å)", "energy_meV_per_magnetic_atom": -0.6}, {"order": "spins opposed in none of the Mn–Mn pairs at 3.83 Å, all at 7.16 Å and all at 8.28 Å", "energy_meV_per_magnetic_atom": -0.6}, {"order": "spins opposed in none of the Mn–Mn pairs at 3.83 Å, half at 7.16 Å and all at 8.28 Å", "energy_meV_per_magnetic_atom": -0.4}, {"order": "spins opposed in none of the Mn–Mn pairs at 3.83 Å, all at 7.16 Å and none at 8.28 Å", "energy_meV_per_magnetic_atom": -0.3}, {"order": "parallel spins", "energy_meV_per_magnetic_atom": 0}]}, "structure": {"cell": {"a": 3.831, "b": 16.116, "c": 13.787}, "sites": [["Na", "4a", 0, 0.0678, 0], ["Na", "4a", 0, 0.1427, 0.3907], ["Ag", "4a", 0, 0.4466, 0.2228], ["Mn", "4a", 0, 0.2456, 0.6244], ["Cl", "4a", 0, 0.0922, 0.5979], ["Cl", "4a", 0, 0.2472, 0.9895], ["Cl", "4a", 0, 0.269, 0.2481], ["Cl", "4a", 0, 0.3958, 0.6347], ["Cl", "4a", 0, 0.4867, 0.8865]], "relaxed_in": "r²SCAN+U (U = 1.7 eV on Mn)", "starting_structure": "a calculated one from the Alexandria database"}, "ground_state": {"method": "r²SCAN+U", "program": "dft", "energy_above_hull_meV_per_atom": 37}, "notes_on_the_results": {"notes": ["By their coarse meshes of k-points, the list's energies can be several meV off.", "The lowest orders that were compared lie within 1 meV per magnetic atom of each other, so in this method the crystal would order only below about 10 K, if at all, unless other pairs of spins couple more strongly.", "Spins are opposed in all of the Mn–Mn pairs at 3.83 Å. The spins form (110) layers 1.9 Å apart, two up and two down.", "This is the lowest state found from seven collinear starts. The list's distances and energies, per Mn, are from rougher runs with fewer k-points, on the structure relaxed from parallel spins. With the full k-points, and relaxed only where that promised a gain, this state lies 0.6 meV per Mn below parallel spins. Relaxing this order promised next to no gain, so its structure is the one to which the parallel start relaxed. The list leaves out further states, from −0.2 up."]}}